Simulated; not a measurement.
{"formula": "GeF4", "space_group": "I4/mmm", "property": "effective masses", "method": {"name": "r²SCAN+rVV10 without spin–orbit coupling or phonons, as the bare bands' conductivity masses, averaged over each edge's carriers at 300 K", "program": "The DFT code and BoltzTraP2 26.3.1", "known_error": "In our tests against HSE06 with spin–orbit coupling, r²SCAN's mean masses were 8% off for the electrons of 12 semiconductors and 13% off for the holes of nine, which were mostly too light."}, "notes": ["A carrier's mass is the harmonic mean over directions.", "The distance to the next band is the least at one k-point, among the states within 0.1 eV of the edge.", "Coordinates of k are in the reciprocal axes of the conventional cell.", "The remaining notes are on the crystal's structure and ground state.", "The gap of a halide in r²SCAN+rVV10 is typically 25 to 35% too narrow, by our tests."], "structure": {"cell": {"a": 3.763, "c": 7.856}, "sites": [["Ge", "2a", 0, 0, 0], ["F", "4c", 0, 0.5, 0], ["F", "4e", 0, 0, 0.2158]], "relaxed_in": "r²SCAN+rVV10", "starting_structure": "a calculated one from the Alexandria database"}, "values": {"electron_mass_mₑ": 0.66, "electron_masses_by_direction_mₑ": {"in the ab plane": 0.57, "along c": 0.96}, "electron_density_of_states_mass_mₑ": 0.67, "effective_density_of_conduction_states_at_300_K_per_cm3": 1.4e+19, "conduction_bottom_at": "Γ", "distance_to_the_next_conduction_band_eV": "over 5", "hole_mass_mₑ": 2.9, "hole_masses_by_direction_mₑ": {"in the ab plane": 2.4, "along c": 4.8}, "hole_density_of_states_mass_mₑ": 5.4, "effective_density_of_valence_states_at_300_K_per_cm3": 3.2e+20, "valence_top_at": "zone-boundary point k = (0.5, 0.5, 0)", "distance_to_the_next_valence_band_eV": 0.12}, "ground_state": {"method": "r²SCAN+rVV10", "program": "dft", "energy_above_hull_meV_per_atom": 18, "magnetic_order": "none"}, "notes_on_the_results": {"notes": ["Electrons, whose edge lies at Γ: 0.57 mₑ in the ab plane and 0.96 along c, with a harmonic mean of 0.66. Their density-of-states mass, with all bands and valleys, is 0.67 mₑ. At the edge's own wavevector, the next band lies 7.76 eV higher. Among the states within 0.1 eV of the edge, that vertical distance falls to about 7.66 eV.", "The remaining notes are on the crystal's structure and ground state.", "The crystal lies 18 meV per atom above another structure of this formula, one from our own calculations in space group Cmce."]}, "run_times": {"this_property": ["r²SCAN+rVV10 single point with band energies, 5 runs (5 atoms, 147 k-points): from 4 s (bands at 236 k-points) to 16 s (bands at 272 k-points) on 4 vCPUs (Intel Xeon), summing to 49 s.", "BoltzTraP2, band interpolation and Boltzmann transport (5 atoms, 3 bands, 568 irreducible k-points): 11 s on 4 vCPUs (AMD EPYC).", "Together these used 4.0 vCPU-minutes."]}}